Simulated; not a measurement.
{"formula": "C12H24CoN18O10", "space_group": "P-1", "property": "magnetic ground state among collinear orders", "method": {"name": "r²SCAN+rVV10", "program": "dft", "known_error": "On insulators without a U in our tests, it told rightly whether a magnet has a net moment or is an antiferromagnet in 124 of 135, missed measured ordered moments by 0.4 μB on average, and gave an order to 9 of 22 that really have none. Its competing phases and elements may have used any of our builds. Put on one zero, their energies agreed within 0.13 meV per atom in nine of ten, but about one magnetic run in fifty ended in another state."}, "notes": ["The moments are spins alone, and a site's is that within a sphere whose radius is about 0.4 of its atom's shortest bond.", "Without a U, the gap in r²SCAN+rVV10 of a compound with moments on an open d shell can be several times too narrow."], "caution": "Some of these results are doubtful; see the notes after them.", "values": {"magnetic_order": "ferromagnetic", "kind_of_order_is_decided_in_this_method": false, "net_moment_μB_per_formula_unit": 3.0, "magnetisation_T": 0.056, "site_moments_μB": {"Co": 2.6}, "list_of_orders": [{"order": "spins opposed in all of the Co–Co pairs at 6.57 Å, all at 6.59 Å and none at 15.47 Å", "energy_meV_per_magnetic_atom": -0.2}, {"order": "spins opposed in all of the Co–Co pairs at 6.57 Å, all at 6.59 Å and all at 15.47 Å", "energy_meV_per_magnetic_atom": -0.2}, {"order": "spins opposed in none of the Co–Co pairs at 6.57 Å, all at 6.59 Å and none at 15.47 Å", "energy_meV_per_magnetic_atom": -0.2}, {"order": "spins opposed in none of the Co–Co pairs at 6.57 Å, all at 6.59 Å and all at 15.47 Å", "energy_meV_per_magnetic_atom": -0.2}, {"order": "parallel spins", "energy_meV_per_magnetic_atom": 0}]}, "structure": {"cell": {"a": 6.59, "b": 6.572, "c": 15.472, "alpha": 90.91, "beta": 94.13, "gamma": 111.18}, "sites": [["Co", "1a", 0, 0, 0], ["C", "2i", 0.0069, 0.2365, 0.4777], ["C", "2i", 0.0381, 0.9065, 0.6674], ["C", "2i", 0.1226, 0.0381, 0.8059], ["C", "2i", 0.2617, 0.8033, 0.4319], ["C", "2i", 0.3055, 0.299, 0.3906], ["C", "2i", 0.3883, 0.59, 0.6826], ["O", "2i", 0.1247, 0.5018, 0.1868], ["O", "2i", 0.1973, 0.322, 0.0447], ["O", "2i", 0.2643, 0.9149, 0.0285], ["O", "2i", 0.3691, 0.6312, 0.9289], ["O", "2i", 0.3711, 0.9392, 0.2056], ["N", "2i", 0.0564, 0.7281, 0.4467], ["N", "2i", 0.0876, 0.0603, 0.8773], ["N", "2i", 0.1232, 0.8786, 0.5911], ["N", "2i", 0.1766, 0.1781, 0.3243], ["N", "2i", 0.1857, 0.0199, 0.7294], ["N", "2i", 0.223, 0.3219, 0.4677], ["N", "2i", 0.2879, 0.5748, 0.7428], ["N", "2i", 0.4395, 0.8616, 0.411], ["N", "2i", 0.4809, 0.5946, 0.6106], ["H", "2i", -0.0156, 0.4763, 0.2095], ["H", "2i", 0.1578, 0.3898, 0.0958], ["H", "2i", 0.207, 0.6586, 0.1965], ["H", "2i", 0.2321, 0.428, 0.9986], ["H", "2i", 0.2906, 0.9628, 0.5875], ["H", "2i", 0.3296, 0.6086, 0.8666], ["H", "2i", 0.3089, 0.0311, 0.2359], ["H", "2i", 0.3238, 0.4174, 0.5197], ["H", "2i", 0.3125, 0.8217, -0.0088], ["H", "2i", 0.3222, 0.919, 0.0886], ["H", "2i", 0.5089, 0.9585, 0.2387], ["H", "2i", 0.4726, 0.3366, 0.0647]], "relaxed_in": "r²SCAN+rVV10", "starting_structure": "a measured one from the Crystallography Open Database"}, "ground_state": {"method": "r²SCAN+rVV10", "program": "dft", "energy_above_hull_meV_per_atom": 145}, "notes_on_the_results": {"notes": ["By their coarse meshes of k-points, the list's energies can be several meV off.", "The lowest orders that were compared lie within 1 meV per magnetic atom of each other, so in this method the crystal would order only below about 10 K, if at all, unless other pairs of spins couple more strongly.", "Its volume ends 7% smaller than in the measured structure from which it began. The calculation leaves out thermal and zero-point expansion.", "The magnetic order is undecided, since the lowest states are too close to rank with confidence. One of them has opposed spins and no net moment, and the values are for another.", "No state is clearly lower than this one, of those found from nine collinear starts. The list's distances and energies, per Co, are from rougher runs with fewer k-points, on the structure relaxed from parallel spins. With the full k-points, and relaxed only where that promised a gain, the best other state lies 0.2 meV per Co lower. That is so slight that parallel spins are shown by convention. The list leaves out further states, from −0.1 up.", "Other spin states of Co were relaxed from the one that is given, of a net 3 μB per Co, with any net moment held. They kept its symmetry, so another distortion could lower them. The state of 1 μB lies 399 meV per Co higher."]}}